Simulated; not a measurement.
{"material": "amorphous Ti₃₃Pb₂₈Nb₂₀Si₁₉ oxide", "family": "optical oxide films and glasses", "design": {"base": "Ti", "second": "Pb", "second_percent": 28, "third": "Si", "third_percent": 19, "fourth": "Nb", "fourth_percent": 20}, "nominal_atomic_percent": {"Nb": 7.09, "O": 64.54, "Pb": 9.93, "Si": 6.74, "Ti": 11.7}, "method": "One cell of this glass, which learned potentials quenched from the melt and DFT then relaxed. One cell's values scatter about the glass's. Springs kept the hot anions from pairing. So fast a quench leaves more disorder than a real glass has, and the composition may really crystallise or unmix. VASP then calculated the cells in r²SCAN+rVV10 at one k-point, without spin. A cell counts as relaxed if no force is over 0.15 eV/Å. A learned potential proposes how the ions follow a strain or a field, and directions in which it slides are pinned. That can leave one cell's modulus a fifth too high. The moduli are Voigt's averages, an upper bound. Neighbours are counted within 1.32 times the cation's usual distance to its three nearest anions, and their means are over the cations. The mean bond length averages each kind of bond's median. The formation energy is from the elements' crystals and molecules, whose runs had their own cutoff and k-meshes, with no correction. The electrons' responses are plain r²SCAN's. The spectrum is of independent electrons on a finer mesh, with the empty bands raised by HSE06's shift. Tauc's line is fitted where α is 30,000 to 200,000 per cm, and no gap is given where it ends well below the cells' lowest transitions. The index is at 633 nm, from ε∞ in a finite field, with that spectrum's dispersion.", "check_against_measurements": {"summary": "Against measurements on dense films and bulk glasses of oxides and oxynitrides, this method's mean error, and its root-mean-square error in a change, were: density 1% low and 5% (45 cases); Young's modulus 18% low and 21% (29 cases); index 1% high and 3% (34 cases); dielectric constant κ 3% low and 37% (76 cases); Tauc gap 13% low and 23% (31 cases, and 1 with no value). Over amorphous materials of all sorts, they were 1% high and 2% for 50 bond lengths, and 1% high and 13% for 53 coordination numbers. No formation energy or thermal conductivity was compared.", "properties": {"density": {"bar": "met", "least_change_taken_as_resolved": "12%"}, "Young's modulus": {"bar": "missed, with an error in a change of 21% (23% among films), against a bar of 11% and 64% for predicting no change", "least_change_taken_as_resolved": "26%"}, "refractive index": {"bar": "missed, with an error in a change of 4.1% among films, against a bar of 3.5% and 19% for predicting no change", "least_change_taken_as_resolved": "7%"}, "dielectric constant κ": {"bar": "missed, with an error in a change of 37% (45% among films), against a bar of 15% and 90% for predicting no change", "least_change_taken_as_resolved": "57%"}, "Tauc gap": {"bar": "missed, with an error in a change of 23%, against a bar of 9% and 39% for predicting no change", "least_change_taken_as_resolved": "26%"}, "mean bond length": {"bar": "missed, with an error in a change of 2.7% among films, against a bar of 2% and 22% for predicting no change", "least_change_taken_as_resolved": "4%"}, "mean coordination number": {"bar": "missed, with an error in a change of 13% (15% among films), against a bar of 10% and 69% for predicting no change", "least_change_taken_as_resolved": "17%"}}}, "atoms_in_the_cell": {"Nb": 6, "O": 63, "Pb": 10, "Si": 7, "Ti": 12}, "density_g_per_cm3": 5.23, "youngs_modulus_gpa": 60.244, "mean_coordination": 5.257, "mean_bond_length_angstrom": 2.079, "formation_energy_ev_per_atom": -2.746, "static_dielectric_constant": 22.719, "refractive_index": 2.165, "tauc_gap_ev": 4.077, "bulk_modulus_gpa": 53.573, "shear_modulus_gpa": 22.949, "electronic_dielectric_constant": 4.448, "hse06_gap_between_levels_at_gamma_ev": 4.113, "failures": [], "structure_from_the_learned_potential": {"cubic_cell_side_angstrom": 11.201, "positions_angstrom": {"Nb": [[5.768, 8.405, 9.43], [11.133, 9.648, 10.46], [10.105, 3.197, 7.721], [2.618, 0.237, 1.878], [10.825, 5.31, 2.871], [6.048, 7.754, 4.422]], "O": [[5.279, 9.784, 4.007], [9.702, 1.511, 8.117], [10.648, 0.054, 11.064], [3.93, 3.776, 10.862], [1.403, 9.999, 9.045], [1.326, 6.491, 2.766], [1.779, 5.92, 8.934], [0.354, 4.791, 4.59], [4.573, 1.088, 10.223], [6.679, 3.394, 6.094], [1.016, 8.593, 0.44], [11.051, 3.672, 2.117], [8.616, 5.163, 11.075], [8.486, 4.109, 8.614], [4.648, 2.662, 4.061], [10.558, 6.691, 9.694], [2.423, 1.341, 8.725], [0.917, 0.686, 2.45], [5.796, 8.283, 6.317], [6.027, 0.336, 6.336], [9.479, 3.587, 5.977], [10.845, 5.546, 7.359], [7.044, 9.984, 2.107], [10.461, 9.755, 5.734], [3.917, 7.651, 4.439], [6.215, 5.813, 4.583], [10.496, 6.499, 1.373], [4.62, 11.115, 1.77], [6.786, 9.699, 8.181], [2.55, 9.517, 2.45], [3.74, 4.824, 1.978], [6.48, 0.948, 3.334], [0.751, 3.086, 7.176], [2.372, 11.052, 0.051], [10.643, 8.959, 2.727], [9.14, 5.231, 3.798], [5.441, 2.813, 1.597], [3.855, 1.625, 6.312], [5.709, 7.595, 2.522], [9.531, 8.748, 10.848], [6.562, 1.793, 8.584], [10.539, 7.192, 5.072], [1.456, 8.691, 4.442], [6.586, 3.86, 10.329], [5.477, 7.238, 11.142], [8.927, 2.495, 10.765], [4.362, 9.967, 8.671], [4.638, 3.286, 8.102], [0.892, 8.369, 6.956], [2.086, 2.504, 4.889], [7.21, 7.263, 8.982], [7.168, 3.467, 3.41], [2.885, 2.23, 1.658], [8.273, 5.821, 6.207], [6.268, 9.575, 10.799], [1.021, 0.401, 6.615], [3.253, 0.308, 3.98], [4.225, 7.297, 8.942], [7.755, 8.435, 4.424], [3.54, 9.763, 6.134], [10.102, 9.905, 8.575], [7.935, 7.364, 1.078], [11.013, 4.062, 9.41]], "Pb": [[9.054, 10.161, 3.663], [0.034, 2.342, 0.023], [3.18, 6.36, 10.872], [6.541, 5.392, 1.304], [0.053, 2.098, 4.056], [8.169, 0.334, 9.597], [6.558, 5.287, 7.897], [8.409, 8.375, 7.245], [2.842, 7.019, 7.213], [2.973, 5.451, 3.984]], "Si": [[0.214, 8.476, 5.442], [0.205, 5.576, 8.914], [3.489, 1.718, 4.709], [5.963, 2.455, 3.1], [8.234, 3.837, 10.223], [3.916, 3.387, 1.251], [5.793, 10.769, 2.791]], "Ti": [[5.265, 10.016, 6.933], [2.003, 1.825, 7.022], [1.004, 8.353, 2.325], [10.091, 5.5, 5.693], [7.529, 4.566, 4.906], [5.754, 2.069, 6.994], [3.235, 0.002, 9.622], [5.129, 2.742, 9.726], [3.306, 9.381, 4.388], [0.342, 10.128, 7.521], [6.542, 8.45, 1.102], [9.454, 6.899, 11.198]]}}, "structure_relaxed_by_dft": {"cubic_cell_side_angstrom": 11.186, "positions_angstrom": {"Nb": [[5.801, 8.412, 9.408], [11.157, 9.654, 10.453], [10.064, 3.196, 7.689], [2.612, 0.223, 1.867], [10.798, 5.291, 2.832], [6.031, 7.71, 4.434]], "O": [[5.266, 9.77, 4.01], [9.668, 1.504, 8.076], [10.64, 0.073, 11.052], [3.918, 3.778, 10.844], [1.411, 9.981, 9.023], [1.319, 6.473, 2.774], [1.805, 5.921, 8.91], [0.348, 4.798, 4.579], [4.541, 1.085, 10.217], [6.671, 3.387, 6.103], [1.032, 8.557, 0.441], [11.031, 3.636, 2.115], [8.6, 5.163, 11.054], [8.474, 4.105, 8.599], [4.647, 2.651, 4.073], [10.559, 6.688, 9.661], [2.379, 1.36, 8.734], [0.916, 0.644, 2.469], [5.749, 8.252, 6.326], [6.009, 0.328, 6.316], [9.422, 3.606, 5.939], [10.841, 5.542, 7.332], [7.041, 9.968, 2.113], [10.454, 9.765, 5.723], [3.918, 7.64, 4.427], [6.199, 5.794, 4.613], [10.498, 6.462, 1.337], [4.612, 11.105, 1.774], [6.759, 9.687, 8.157], [2.564, 9.489, 2.438], [3.709, 4.804, 2.001], [6.479, 0.948, 3.338], [0.724, 3.087, 7.134], [2.331, 11.002, 0.04], [10.615, 8.917, 2.713], [9.12, 5.241, 3.779], [5.428, 2.806, 1.6], [3.832, 1.594, 6.316], [5.722, 7.574, 2.533], [9.543, 8.752, 10.842], [6.535, 1.783, 8.575], [10.508, 7.207, 5.07], [1.456, 8.681, 4.43], [6.567, 3.848, 10.314], [5.49, 7.231, 11.142], [8.918, 2.489, 10.749], [4.337, 9.981, 8.652], [4.611, 3.266, 8.08], [0.883, 8.365, 6.953], [2.09, 2.531, 4.872], [7.247, 7.257, 8.994], [7.158, 3.479, 3.408], [2.875, 2.204, 1.634], [8.26, 5.838, 6.203], [6.274, 9.577, 10.795], [1.016, 0.419, 6.59], [3.232, 0.304, 3.979], [4.258, 7.303, 8.946], [7.739, 8.422, 4.472], [3.501, 9.736, 6.135], [10.098, 9.901, 8.58], [7.952, 7.36, 1.09], [11.009, 4.054, 9.369]], "Pb": [[9.028, 10.143, 3.648], [0.056, 2.362, 0.01], [3.189, 6.363, 10.868], [6.548, 5.384, 1.33], [0.047, 2.052, 4.069], [8.178, 0.321, 9.609], [6.546, 5.306, 7.883], [8.423, 8.343, 7.167], [2.886, 7.076, 7.194], [2.955, 5.413, 4.023]], "Si": [[0.22, 8.479, 5.436], [0.231, 5.571, 8.882], [3.478, 1.712, 4.712], [5.959, 2.456, 3.104], [8.214, 3.834, 10.21], [3.903, 3.38, 1.25], [5.789, 10.753, 2.796]], "Ti": [[5.228, 9.998, 6.913], [1.99, 1.838, 7.028], [1.006, 8.323, 2.322], [10.108, 5.507, 5.669], [7.553, 4.545, 4.922], [5.737, 2.058, 6.982], [3.211, 0.005, 9.605], [5.115, 2.734, 9.705], [3.302, 9.371, 4.368], [0.338, 10.132, 7.508], [6.546, 8.429, 1.099], [9.445, 6.907, 11.15]]}}, "run_times": ["melt and quench on the learned potential PET-MAD-S 1.6 (with VASP's single points, to correct its pressure), 6 runs (98 to 102 atoms): 4,788 to 9,299 s each on 4 vCPUs (AMD EPYC).", "r²SCAN+rVV10 relaxation in VASP, 6 runs (98 to 102 atoms): 460 to 4,629 s each on 16 vCPUs (AMD EPYC, Intel Xeon).", "r²SCAN response to a field in VASP, 4 runs (98 to 102 atoms): 2,297 to 3,839 s each on 16 vCPUs (AMD EPYC).", "r²SCAN response to a field in VASP (again, by damped steps, as the Born charges had missed their sum rule), 4 runs (98 to 102 atoms): 2,121 to 5,799 s each on 16 vCPUs (AMD EPYC, Intel Xeon).", "r²SCAN+rVV10 force constants in VASP, 4 runs (98 to 102 atoms): 626 to 1,550 s each on 16 vCPUs (AMD EPYC, Intel Xeon).", "r²SCAN+rVV10 elastic constants in VASP, 6 runs (98 to 102 atoms): 904 to 3,006 s each on 16 vCPUs (AMD EPYC, Intel Xeon).", "HSE06 levels in VASP, 4 runs (98 to 102 atoms): 285 to 459 s each on 16 vCPUs (AMD EPYC, Intel Xeon).", "r²SCAN optical spectrum in VASP, 4 runs (98 to 102 atoms): 677 to 1,287 s each on 16 vCPUs (AMD EPYC, Intel Xeon)."]}